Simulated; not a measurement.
{"molecule": "GaCl2(Me-amd)", "what": "The cross section and rate for the ionisation of dichloro(N,N'-dimethylacetamidinato)gallium by electrons, with its polarisability, in the gas", "formula": "C4H9Cl2GaN2", "ligands": {"Me-amd": "N,N'-dimethylacetamidinato"}, "about": "Each species is calculated as one molecule in vacuum, in its lowest form found. Molecules are chosen to fill series, and some have never been made.", "series": ["The ions of MCl2(Me-amd), in the gas", "The ions of GaCl2X, in the gas"], "method": {"structure": "The lowest form found of the neutral, a singlet, from starts that the learned potential OrbMol-v2 proposed. It was relaxed in ωB97X-D3(BJ), in PySCF.", "cross_section": "The binary-encounter-Bethe (BEB) model of Kim and Rudd (Phys. Rev. A 50, 3954), a formula with no fitted constant, on the binding and kinetic energies of Hartree–Fock orbitals from PySCF 2.15.1. Those are in def2-TZVP. The level with the largest share (100%) of the orbital that ωB97X-D3(BJ)'s ion lacks is moved to ωB97M-V's vertical ionisation energy, as is any that lies above that, and the others keep Hartree–Fock's energies, which are often too deep. The rates depend strongly on those levels, so they're rougher than the peak. It's the total over all the ions that a collision gives, but leaves out excitation followed by autoionisation. Orbitals of like energies are listed together. Atoms beyond Ne have that basis uncontracted, and SBKJC core potentials, after Huo and Kim (Chem. Phys. Lett. 319, 576). Ionisation from those cores is left out.", "on_G₀W₀'s_levels": "The same sum, on ωB97X-D3(BJ)'s orbitals in that basis, with their binding energies from PySCF's G₀W₀ (density-fitted, by analytic continuation), and with no level moved. Each estimates a band of the photoelectron spectrum, without spin–orbit coupling, though beyond about 20 eV a real band often breaks up into satellites. Levels that DFT puts deeper than 40 eV only keep DFT's energies, and are marked so. A level's make-up is Löwdin's, in the free atoms' orbitals.", "dipole_and_polarisability": "ωB97M-V without its VV10 term, in PySCF, with all electrons in x2c-TZVPPall and diffuse functions. The polarisability is the electronic part alone, from the dipole in small static fields."}, "checks_against_measurements": ["On 13 measured peak cross sections of main-group molecules (etchants, CO2 and halides of Si, Ga, Ge and Sn), BEB on Hartree–Fock's levels is off by a mean of 1.54 Å² (20.6%), and it misses the limits that were set beforehand (20% in values, 50% in their differences, and 85% of those with the right sign). Its mean signed error is -9.8%, and its largest is 3.71 Å². Its differences between related molecules are 38% off, and 10 of the 11 that are clearly not zero have the right sign. On those 13, BEB on G₀W₀'s levels is off by 22.7%, and misses the limits too. On 7 more (alcohols, oxides of nitrogen and C2H2), which are too few to judge, the two are off by 12.5% and 20.6%, or 16.1% and 19.5% with a rough value for SiMe4.", "The rates, and the cross sections away from the peak, aren't checked.", "On 240 measured photoelectron bands up to 20 eV, of 50 small closed-shell molecules with no metal (matched in order), G₀W₀ is off by a mean of 0.24 eV (1.6%) and at most 1.0 eV, which passes the limit of 3% that was set beforehand. On 58 measured first bands of closed shells, many with heavy atoms, G₀W₀ is off by a mean of 0.15 eV (1.3%) and at most 0.5 eV, which passes the limit of 3% that was set beforehand. Radicals' aren't checked.", "On 16 measured polarisabilities (of hydrides, halides, three metallocenes and OsO4), ωB97M-V is off by a mean of 0.31 Å³ (3.6%), which passes the limit of 6% that was set beforehand, as do its trends. It had no case like this one, so this counts as unchecked."], "vertical_ionisation_energy_eV": {"ωB97M-V": 8.58, "PBE0-D3(BJ)": 8.43, "r²SCAN-D4": 8.32, "B2GP-PLYP-D3(BJ)": 8.65}, "Hartree–Fock_orbitals_[binding_eV,kinetic_eV,electrons]": [[9.7, 45.3, 2, "moved to the ionisation energy"], [11.5, 25.1, 2], [11.8, 24.3, 2], [11.8, 31.9, 4], [12.6, 32.1, 2], [12.9, 32.5, 2], [13.3, 39.1, 2], [13.8, 30.0, 2], [15.2, 26.0, 2], [15.5, 37.6, 2], [15.9, 32.9, 2], [16.1, 27.6, 2], [16.4, 30.6, 2], [16.5, 27.1, 2], [17.9, 27.1, 2], [18.8, 36.1, 4], [20.4, 40.6, 2], [24.7, 43.5, 2], [26.9, 40.7, 2], [28.1, 32.0, 2], [28.1, 39.4, 2], [28.6, 27.0, 2], [31.8, 138.6, 2], [32.7, 340.3, 8], [33.2, 260.0, 2], [35.8, 58.5, 2], [123.8, 166.7, 6], [179.7, 88.5, 2], [307.3, 436.0, 8], [423.7, 601.8, 4]], "BEB_cross_section_Å²": {"10 eV": 0.218, "12 eV": 0.626, "15 eV": 2.68, "20 eV": 7.24, "30 eV": 14.2, "50 eV": 20.3, "70 eV": 21.8, "100 eV": 21.4, "200 eV": 17.2, "500 eV": 10.4, "1000 eV": 6.37}, "its_peak": {"eV": 77, "Å²": 21.8}, "BEB_rate_coefficient_for_Maxwellian_electrons_m³_per_s": {"kT = 2 eV": {"value": 4.8e-16, "with_the_methods'_highest_and_lowest_ionisation_energies": [4.7e-16, 5.2e-16]}, "kT = 3 eV": {"value": 3.9e-15, "with_the_methods'_highest_and_lowest_ionisation_energies": [3.8e-15, 4.1e-15]}, "kT = 5 eV": {"value": 2.6e-14, "with_the_methods'_highest_and_lowest_ionisation_energies": [2.6e-14, 2.7e-14]}, "kT = 10 eV": {"value": 1.4e-13, "with_the_methods'_highest_and_lowest_ionisation_energies": [1.4e-13, 1.4e-13]}}, "on_G₀W₀'s_levels": {"G₀W₀_levels_[binding_eV,kinetic_eV,electrons,make-up]": [[8.9, 47.4, 2, "84% N 2p"], [10.9, 25.8, 2, "99% Cl 3p"], [11.0, 35.6, 4, "73% Cl 3p"], [11.1, 25.4, 2, "98% Cl 3p"], [11.9, 33.8, 4, "56% Cl 3p"], [12.3, 38.7, 2, "35% N 2p"], [12.9, 30.4, 2, "32% C 2p, 22% Cl 3p"], [14.4, 27.1, 2, "35% Cl 3p, 27% C 2p"], [14.4, 38.0, 2, "51% C 2p, 23% H 1s"], [14.8, 34.6, 2, "52% C 2p, 29% H 1s"], [15.1, 28.2, 2, "58% C 2p, 34% H 1s"], [15.2, 31.6, 2, "51% C 2p"], [15.4, 27.7, 2, "54% C 2p, 30% H 1s"], [16.4, 27.8, 2, "54% C 2p, 23% N 2p"], [17.1, 35.1, 2, "47% C 2p, 28% N 2p"], [17.3, 39.3, 2, "41% C 2p, 29% N 2p"], [18.3, 40.8, 2, "30% C 2p, 22% N 2p"], [21.9, 47.5, 2, "31% C 2s, 29% H 1s"], [23.7, 99.0, 2, "67% Cl 3s, 22% Ga 3d"], [23.8, 58.2, 2, "36% C 2s, 23% H 1s"], [24.4, 65.0, 2, "36% C 2s"], [24.4, 85.4, 2, "43% Cl 3s"], [26.4, 336.9, 6, "94% Ga 3d"], [26.5, 260.6, 4, "75% Ga 3d, 20% Cl 3s"], [27.6, 67.5, 2, "44% N 2s, 23% C 2p"], [30.2, 52.5, 2, "40% N 2s, 30% C 2s"], [105.7, 165.5, 6, "100% Ga 3p", "DFT's"], [156.6, 87.8, 2, "99% Ga 3s", "DFT's"], [281.2, 435.5, 8, "99% C 1s", "DFT's"], [392.6, 601.3, 4, "100% N 1s", "DFT's"]], "BEB_cross_section_Å²": {"10 eV": 0.151, "12 eV": 0.88, "15 eV": 3.49, "20 eV": 8.9, "30 eV": 16.6, "50 eV": 22.9, "70 eV": 24.3, "100 eV": 23.7, "200 eV": 19.1, "500 eV": 11.4, "1000 eV": 7.05}, "its_peak": {"eV": 75, "Å²": 24.3}, "BEB_rate_coefficient_for_Maxwellian_electrons_m³_per_s": {"kT = 2 eV": 5.8e-16, "kT = 3 eV": 4.8e-15, "kT = 5 eV": 3.2e-14, "kT = 10 eV": 1.7e-13}, "agreement": "Its first level, at 8.89 eV, is 4% above ωB97M-V's vertical ionisation energy. Its peak is 11% above that on Hartree–Fock's levels, and its rate at kT = 3 eV is 24% above theirs."}, "in_ωB97M-V": {"dipole_moment_D": 6.57, "mean_polarisability_Å³": 17.8}, "atoms_in_ωB97X-D3(BJ)_Å": "Ga 0.000 0.000 0.000; Cl -1.035 0.996 -1.595; Cl 0.954 1.290 1.426; C 2.135 -2.141 -1.191; N 0.977 -1.643 -0.485; C 0.092 -2.383 0.173; C 0.126 -3.874 0.302; N -0.850 -1.622 0.720; C -1.959 -2.124 1.497; H 1.862 -2.845 -1.995; H 2.654 -1.293 -1.657; H 2.852 -2.639 -0.516; H 0.206 -4.150 1.365; H -0.815 -4.301 -0.079; H 0.967 -4.316 -0.245; H -1.622 -2.677 2.392; H -2.614 -2.788 0.906; H -2.567 -1.276 1.840", "run_times": ["ωB97X-D3(BJ) relaxations of a neutral species, with its vibrations, and its single points in four functionals and with spin–orbit coupling, and its ions at that structure, its Hartree–Fock orbitals and its dipole in small fields, in PySCF (18 atoms): 1,676 s on 8 vCPUs (AMD EPYC).", "ωB97X-D3(BJ) single points of a neutral and its cation, with the neutral's Hartree–Fock orbitals and G0W0 levels, in PySCF (18 atoms): 338 s on 8 vCPUs (AMD EPYC)."]}